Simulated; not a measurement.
{"formula": "CsTl2NpCl6", "space_group": "P2_1/c", "property": "magnetic ground state among collinear orders", "method": {"name": "r²SCAN+U (U = 1 eV on Np)", "program": "dft", "known_error": "Our tests don't give its error for the magnetic order of a compound of Np or Pu, and it can choose the wrong order, or give one to a crystal that really has none."}, "notes": ["The moments are spins alone, and a site's is that within a sphere whose radius is about 0.4 of its atom's shortest bond.", "The values with spin–orbit coupling rest on a further run, with no atom moved and the spins started along c. All the others leave it out. A small change in an actinide's spin doesn't show that the coupling matters little.", "The moments on neptunium are the spins alone, without the orbital moment, which opposes the spin and is usually as large or larger. The real moments on neptunium, and their order, may be quite different, or they may vanish.", "This is the lowest state found from six collinear starts.", "With spin–orbit coupling a gap in r²SCAN+U is usually too narrow, so it needn't be nearer the real one than the gap without."], "caution": "Some of these results are doubtful; see the notes after them.", "values": {"magnetic_order": "ferromagnetic", "kind_of_order_is_decided_in_this_method": false, "net_moment_μB_per_formula_unit": 4.0, "magnetisation_T": 0.13, "site_moments_μB": {"Np": 3.71}, "with_spin_orbit": {"sizes_of_spin_moments_μB": {"Np": 3.58}, "net_spin_moment_μB_per_formula_unit": 3.88}, "without_it_on_the_same_k_points": {"sizes_of_spin_moments_μB": {"Np": 3.71}, "net_spin_moment_μB_per_formula_unit": 4.0}}, "structure": {"cell": {"a": 7.594, "b": 8.715, "c": 12.824, "beta": 122.11}, "sites": [["Cs", "2a", 0, 0, 0], ["Tl", "4e", 0.2051, 0.0553, 0.726], ["Np", "2d", 0.5, 0, 0.5], ["Cl", "4e", 0.1581, 0.1497, 0.4722], ["Cl", "4e", 0.2323, 0.7447, 0.8857], ["Cl", "4e", 0.4344, 0.111, 0.2805]], "relaxed_in": "r²SCAN+U (U = 1 eV on Np)", "starting_structure": "a calculated one from the Alexandria database"}, "ground_state": {"method": "r²SCAN+U", "program": "dft", "energy_above_hull_meV_per_atom": 33}, "notes_on_the_results": {"notes": ["The magnetic order is undecided, since the lowest states are too close to rank with confidence. One of them has opposed spins and no net moment, and the values are for another. The spins lie 7.6 Å or more apart and hardly couple, so they would be paramagnetic at all but the lowest temperatures.", "The electrons with a U may settle in several states, and this is the lowest that a search found in this cell."]}}